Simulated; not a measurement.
{"formula": "Ca2CrO4Cl", "space_group": "Pbcm", "property": "band gap", "method": {"name": "HSE06, without phonons or spin–orbit coupling", "program": "dft", "known_error": "In our tests on 44 magnetic insulators of 3d metals, HSE06 missed the measured gap, mostly an edge of absorption, by 0.7 eV on average, and was usually too wide."}, "notes": ["The least direct gap is taken within one spin.", "HSE06 can hold up moments and open a false gap in a compound that is really a metal, as many with one d electron or a mixed valence are.", "Coordinates of k are in the reciprocal axes of the conventional cell.", "The remaining notes are on the crystal's structure and ground state.", "r²SCAN+U can choose the wrong magnetic order, or give one to a crystal that really has none."], "caution": "The crystal's structure or ground state is in some doubt; see the notes after the results.", "structure": {"cell": {"a": 6.238, "b": 7.099, "c": 10.962}, "sites": [["Ca", "4c", 0.1192, 0.25, 0], ["Ca", "4d", 0.3602, 0.5294, 0.25], ["Cr", "4c", 0.6227, 0.25, 0], ["Cl", "4d", 0.0254, 0.8261, 0.25], ["O", "8e", 0.2104, 0.5693, 0.0333], ["O", "8e", 0.4565, 0.2368, 0.6227]], "relaxed_in": "r²SCAN+U (U = 1 eV on Cr)", "starting_structure": "a measured one from the Crystallography Open Database"}, "values": {"band_gap_eV": 2.29, "gap_type": "indirect", "valence_top_at": "Γ", "conduction_bottom_at": "zone-boundary point k = (0.5, 0, 0)", "least_direct_gap_eV": 2.35, "least_direct_gap_at": "zone-boundary point k = (0.5, 0, 0)", "sizes_of_the_largest_moments_within_atomic_spheres_μB": {"Cr": 0.77}}, "ground_state": {"method": "r²SCAN+U", "program": "dft", "energy_above_hull_meV_per_atom": 0, "band_gap_eV": 0.55, "magnetic_order": "ferromagnetic", "kind_of_order_is_decided_in_this_method": false}, "notes_on_the_results": {"notes": ["Both edges belong to the majority spin.", "The remaining notes are on the crystal's structure and ground state.", "The magnetic order is undecided, since the lowest states are too close to rank with confidence.", "The gap depends on the order: in r²SCAN+U and on the same k-points, another state, with opposed spins and no net moment, has a gap that is 0.06 eV wider."]}, "run_times": {"this_property": ["HSE06 single point with band energies (32 atoms, 18 k-points, bands at 6 k-points, spin-polarised): 62 s on 16 vCPUs (AMD EPYC)."]}}